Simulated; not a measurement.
{"formula": "TaFeRhGa", "space_group": "F-43m", "property": "plasma frequency and Fermi velocity", "method": {"name": "r²SCAN", "program": "The DFT code and BoltzTraP2 26.3.1", "known_error": "In our tests on 28 metals, its plasma frequencies missed the measured ones by 13% in the median and were mostly too high, most of all in the magnets Fe and FeSn, at 1.7 and 2.6 times the measured."}, "notes": ["BoltzTraP2 interpolated the bands from 432 irreducible k-points. The sums over the Fermi surface are at 300 K, without spin–orbit coupling, averaged over magnetic domains. The plasma frequency is Drude's, unscreened. All electrons are taken to have one mean free path λ, which isn't calculated. Correlations that make electrons heavier are left out.", "These are the figures of the magnetic order that is given, and can change much with that order.", "The remaining notes are on the crystal's structure and ground state.", "r²SCAN puts the magnetic metals Cr, Fe and Co too low in energy beside many of their compounds, so one that has been made can seem unstable, most of all where that element is among its competing phases.", "r²SCAN can give a metal moments that are too large, or that the real one lacks, and can choose the wrong order."], "caution": "The crystal's structure or ground state is in some doubt; see the notes after the results.", "values": {"plasma_frequency_eV": 2.8, "rms_fermi_velocity_1e5_m_per_s": 3.76, "resistivity_times_mean_free_path_1e-16_ohm_m2": 24.3}, "structure": {"cell": {"a": 6.087}, "sites": [["Ta", "4a", 0, 0, 0], ["Fe", "4c", 0.25, 0.25, 0.25], ["Rh", "4d", 0.75, 0.75, 0.75], ["Ga", "4b", 0.5, 0.5, 0.5]], "relaxed_in": "r²SCAN", "starting_structure": "a calculated one from the Open Quantum Materials Database"}, "ground_state": {"method": "r²SCAN", "program": "dft", "energy_above_hull_meV_per_atom": 37, "magnetic_order": "antiferromagnetic"}, "notes_on_the_results": {"notes": ["On their own k-mesh, these sums have 0.30 states per eV and atom at the Fermi level.", "The remaining notes are on the crystal's structure and ground state.", "In its magnetic order, a distortion strains the crystal by up to 0.4%, which is averaged out in the structure that is given."]}, "run_times": {"this_property": ["r²SCAN single point with band energies, 5 runs (8 atoms, 768 k-points, spin-polarised): from 18 s (bands at 75 k-points) to 38 s (bands at 320 k-points) on 16 vCPUs (AMD EPYC), summing to 2.2 min.", "BoltzTraP2, band interpolation and Boltzmann transport, 3 runs (8 atoms, 10 bands): from 4 s (75 irreducible k-points) to 5 s (432 irreducible k-points) on 4 vCPUs (AMD EPYC), summing to 13 s.", "Together these used 36 vCPU-minutes."]}}